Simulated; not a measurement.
{"formula": "C10H11NOS", "space_group": "P-1", "property": "orbital make-up of the electronic states", "method": {"name": "r²SCAN+rVV10, with Löwdin's projections of the states", "program": "our DFT code", "known_error": "In our tests on 61 crystals, our DFT code and VASP agreed within 0.05 eV on a centre and 1 point on a share nine times in ten, but another choice of orbitals often changes a share by 10 to 60% of itself, and typically moves a centre by 0.1 eV, or by 0.3 for an early metal's d and 0.7 for a metal's p."}, "notes": ["Our DFT code projects the states on free atoms' orbitals, made orthogonal by Löwdin's method, and our own script averages over energy, so counts and shares are approximate.", "A shell's centre is the mean energy of the middle 80% of its filled states, over all its element's atoms, and its marks are the means around their 10% and 90% points. Its count includes its share of the bonds, so a formally empty shell has one too.", "What a shell has below the lowest energy that is counted, as in the 2s bands of N, O and F, is left out, so its count can be short.", "Energies are from the valence-band top, and states are counted down to −12 eV. A shell may have gaps between its marks, so its centre is a mean and needn't be a level. Weight in a distant band can pull a mark far out, and the centre too.", "The shares of the highest filled and the lowest empty state are means over any states that are degenerate with them. Those within 0.3 eV can differ, since a flatter band nearby can outweigh that state.", "The rest of the states lies in shells that aren't named, such as most elements' outer s, or in no orbital, as between the atoms.", "The remaining notes are on the crystal's structure and ground state.", "In a crystal of molecules, the gap in r²SCAN+rVV10 was typically 35 to 45% narrower than by G₀W₀ in our tests."], "values": {"filled_shells": {"C 2p": {"electrons_per_atom": 2.8, "centre_eV": -4.89, "lower_mark_eV": -8.7, "upper_mark_eV": -1.3}, "H 1s": {"electrons_per_atom": 0.7, "centre_eV": -5.35, "lower_mark_eV": -9.6, "upper_mark_eV": -2.1}, "O 2p": {"electrons_per_atom": 4.7, "centre_eV": -2.94, "lower_mark_eV": -6.4, "upper_mark_eV": -0.5}, "N 2p": {"electrons_per_atom": 3.3, "centre_eV": -4.72, "lower_mark_eV": -9.8, "upper_mark_eV": -0.4}, "S 3p": {"electrons_per_atom": 3.8, "centre_eV": -3.2, "lower_mark_eV": -7.1, "upper_mark_eV": -0.7}}, "shares_within_0.3_eV_of_the_valence_band_top_percent": {"C 2p": 66, "N 2p": 12, "H 1s": 9, "O 2p": 8, "S 3p": 3, "the rest": 2}, "shares_within_0.3_eV_of_the_conduction_band_bottom_percent": {"C 2p": 70, "S 3p": 15, "H 1s": 6, "O 2p": 1, "the rest": 9}, "shares_of_the_highest_filled_state_percent": {"C 2p": 78, "H 1s": 9, "S 3p": 5, "N 2p": 4, "O 2p": 2, "the rest": 2}, "shares_of_the_lowest_empty_state_percent": {"C 2p": 67, "S 3p": 15, "H 1s": 8, "O 2p": 1, "the rest": 10}}, "structure": {"cell": {"a": 6.163, "b": 8.013, "c": 8.93, "alpha": 84.14, "beta": 79.37, "gamma": 77.98}, "sites": [["C", "2i", 0.0013, 0.3821, 0.171], ["C", "2i", -0.0061, 0.1304, 0.7898], ["C", "2i", 0.0123, 0.1917, 0.6335], ["C", "2i", 0.0439, 0.7161, 0.6741], ["C", "2i", 0.1818, 0.7035, 0.3995], ["C", "2i", 0.2139, 0.8126, 0.1274], ["C", "2i", 0.2119, 0.617, 0.5523], ["C", "2i", 0.2167, 0.1463, 0.5143], ["C", "2i", 0.2435, 0.3018, 0.1062], ["C", "2i", 0.347, 0.2268, 0.2454], ["H", "2i", 0.0112, 0.4827, 0.812], ["H", "2i", 0.1034, 0.8322, 0.6874], ["H", "2i", 0.12, 0.6282, 0.9005], ["H", "2i", 0.131, 0.0467, 0.8364], ["H", "2i", 0.1861, 0.4849, 0.5588], ["H", "2i", 0.2763, 0.837, 0.0073], ["H", "2i", 0.2527, 0.1966, 0.0344], ["H", "2i", 0.2587, 0.0075, 0.5034], ["H", "2i", 0.3397, 0.3921, 0.0399], ["H", "2i", 0.3643, 0.1795, 0.5472], ["H", "2i", 0.3808, 0.6129, 0.5759], ["O", "2i", 0.4536, 0.8358, 0.7519], ["N", "2i", 0.181, 0.2356, 0.3684], ["S", "2i", 0.3874, 0.6832, 0.24]], "relaxed_in": "r²SCAN+rVV10", "starting_structure": "a measured one from the Crystallography Open Database"}, "ground_state": {"method": "r²SCAN+rVV10", "program": "our DFT code", "energy_above_hull_meV_per_atom": 152, "magnetic_order": "none"}, "notes_on_the_results": {"notes": ["The remaining notes are on the crystal's structure and ground state.", "Its volume ends 8% smaller than in the measured structure from which it began. The calculation leaves out thermal and zero-point expansion."]}, "run_times": {"this_property": ["Our DFT code, r²SCAN+rVV10 single point with density of states (48 atoms, 60 k-points, 490-point k-mesh for the density of states): 98 s on 16 vCPUs (AMD EPYC)."]}}